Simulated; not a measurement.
{"formula": "In2(N2H6)F8·2H2O", "space_group": "P-1", "property": "band gap", "method": {"name": "HSE06, without phonons or spin–orbit coupling, but for the values that name the coupling", "program": "dft"}, "notes": ["HSE06's band edges were sought on its k-mesh, at points where the ground state's bands lie at or near their edges, and where its own levels pointed to a narrower gap. So a place that symmetry doesn't fix is usually taken from those bands, and is only rough.", "Coordinates of k are in the reciprocal axes of the conventional cell."], "values": {"band_gap_eV": 7.2, "gap_type": "indirect", "valence_top_at": "near k = (0.19, 0.12, 0.18)", "conduction_bottom_at": "Γ", "least_direct_gap_eV": 7.26, "least_direct_gap_at": "Γ", "band_gap_with_spin_orbit_eV": 7.2}, "structure": {"cell": {"a": 5.725, "b": 6.148, "c": 6.743, "alpha": 70.21, "beta": 89.8, "gamma": 81.11}, "sites": [["N", "2i", 0.0632, 0.0345, 0.0732], ["H", "2i", 0.0516, 0.9427, 0.8098], ["H", "2i", 0.0989, 0.3858, 0.2901], ["H", "2i", 0.119, 0.1916, 0.9877], ["H", "2i", 0.2055, 0.9044, 0.1429], ["H", "2i", 0.2301, 0.1325, 0.4439], ["In", "2i", 0.4379, 0.5861, 0.7226], ["O", "2i", 0.2432, 0.2668, 0.3117], ["F", "2i", 0.1391, 0.4264, 0.7783], ["F", "2i", 0.2166, 0.9173, 0.6334], ["F", "2i", 0.3744, 0.6794, 0.0072], ["F", "2i", 0.3869, 0.6918, 0.3829]], "relaxed_in": "r²SCAN+rVV10", "starting_structure": "a measured one from the Crystallography Open Database"}, "ground_state": {"method": "r²SCAN+rVV10", "program": "dft", "energy_above_hull_meV_per_atom": 38, "band_gap_eV": 5.78, "magnetic_order": "none"}, "notes_on_the_results": {"notes": ["At their nearest, the two edges' k-points lie 0.27 Å⁻¹ apart.", "Spin–orbit coupling doesn't change the gap in r²SCAN on this structure, and so is taken not to change HSE06's."], "on_the_method": {"known_error": "In our tests on 19 crystals other than halides to which it gave over 6 eV, HSE06 missed the measured gap, mostly an edge of absorption, by 0.65 eV on average, and was usually too narrow."}}, "run_times": {"this_property": ["HSE06 single point with band energies (24 atoms, 36 k-points, bands at 7 k-points): 24 s on 16 vCPUs (AMD EPYC).", "r²SCAN single point (24 atoms, 48 k-points): 11 s on 4 vCPUs (AMD EPYC).", "r²SCAN single point (24 atoms, 180 k-points): 11 s on 16 vCPUs (AMD EPYC).", "r²SCAN single point with band energies, 3 runs (24 atoms, 48 k-points): from 6 s (bands at 15 k-points) to 13 s (bands at 155 k-points) on 16 vCPUs (AMD EPYC), summing to 27 s.", "r²SCAN+SOC single point with band energies (24 atoms, 48 k-points, with a search for the band edges over many further k-points): 12 s on 16 vCPUs (AMD EPYC).", "Together these used 20 vCPU-minutes.", "Of these, the runs added for a study of the band edges with spin–orbit coupling (methods run: r²SCAN, r²SCAN+SOC) used 14 vCPU-minutes.", "A calculation may also rest on runs that weren't added for it."]}}